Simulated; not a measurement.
{"formula": "Sr3Al2PuO9", "space_group": "P-3m1", "property": "magnetic ground state among collinear orders", "method": {"name": "r²SCAN", "program": "dft", "known_error": "On compounds of Ce, Yb and the actinides in our tests, it told rightly whether a magnet has a net moment or is an antiferromagnet in 29 of 41, and gave moments to 30 of 43 that have no magnetic order."}, "notes": ["The moments are spins alone, and a site's is that within a sphere whose radius is about 0.4 of its atom's shortest bond.", "A label such as O2 counts that element's sites, in the structure's order.", "The values with spin–orbit coupling rest on a further run, with no atom moved and the spins started along c. All the others leave it out. A small change in an actinide's spin doesn't show that the coupling matters little.", "A partly filled 5f shell has several states in r²SCAN, and a calculation can end in one that is up to 0.1 eV per atom above the lowest, with another gap and another ranking of the magnetic orders.", "The moments on plutonium are the spins alone, without the orbital moment, which opposes the spin and is usually as large or larger. The real moments on plutonium, and their order, may be quite different, or they may vanish.", "r²SCAN puts the filled 5f levels of plutonium too high and the empty ones too low, so the real gap may be much wider than r²SCAN's, as it was by 1.5 to 2 eV in our tests of three dioxides.", "The nearest spins form triangles, whose three spins can't all be opposed. So a non-collinear order, which this search leaves out, may be lower."], "caution": "Some of these results are doubtful; see the notes after them.", "values": {"magnetic_order": "antiferromagnetic", "kind_of_order_is_decided_in_this_method": false, "net_moment_μB_per_formula_unit": 0.0, "site_moments_μB": {"Pu": [1.99, -1.99], "O2": [0.05, -0.05]}, "with_spin_orbit": {"sizes_of_spin_moments_μB": {"Pu": 0.2}}, "without_it_on_the_same_k_points": {"sizes_of_spin_moments_μB": {"Pu": 1.99}}, "list_of_orders": [{"order": "the ground state's order (spins opposed in 2/3 of the Pu–Pu pairs at 5.51 Å and all at 6.91 Å)", "energy_meV_per_magnetic_atom": -0.2}, {"order": "parallel spins", "energy_meV_per_magnetic_atom": 0}, {"order": "spins opposed in none of the Pu–Pu pairs at 5.51 Å and all at 6.91 Å", "energy_meV_per_magnetic_atom": 0.1}, {"order": "spins opposed in 2/3 of the Pu–Pu pairs at 5.51 Å and none at 6.91 Å", "energy_meV_per_magnetic_atom": 0.2}]}, "structure": {"cell": {"a": 5.514, "c": 6.909}, "sites": [["Sr", "1a", 0, 0, 0], ["Sr", "2d", "1/3", "2/3", 0.3028], ["Al", "2d", "1/3", "2/3", 0.8576], ["Pu", "1b", 0, 0, 0.5], ["O", "3e", 0.5, 0, 0], ["O", "6i", 0.1724, 0.8276, 0.6763]], "relaxed_in": "r²SCAN", "starting_structure": "a calculated one from the Alexandria database"}, "ground_state": {"method": "r²SCAN", "program": "dft", "energy_above_hull_meV_per_atom": 51}, "notes_on_the_results": {"notes": ["A run with spin–orbit coupling can settle in several states, so it was started both afresh and from the saved density of a run without the coupling. A further start, from very small moments on Pu, ended 64 meV per Pu atom below the lower of those, which had a gap of 0.54 eV. So that further start gives the values with the coupling. In the state that is given, Pu's spin density nearly cancels within the atom, so its moment may exist only without the coupling. These starts can't rule out a still lower state. Each run that read the density was on the DFT code, and its time includes a repeat of the run that saved it.", "By their coarse meshes of k-points, the list's energies can be several meV off.", "The lowest orders that were compared lie within 1 meV per magnetic atom of each other, so in this method the crystal would order only below about 10 K, if at all, unless other pairs of spins couple more strongly.", "The magnetic order is undecided, since the lowest states are too close to rank with confidence. One of them has a net moment of 2.0 μB per formula unit, and the values are for another. Spins are opposed in 2/3 of the Pu–Pu pairs at 5.51 Å and in all at 6.91 Å. The spins form alternating (011) layers, 3.9 Å apart.", "This is the lowest state found from five collinear starts. The list's distances and energies, per Pu, are from rougher runs with fewer k-points, on the structure relaxed from parallel spins. With the full k-points, and relaxed only where that promised a gain, this state lies 0.4 meV per Pu below parallel spins. Relaxing this order promised next to no gain, so its structure is the one to which the parallel start relaxed. The gap depends on the order: in r²SCAN and on the same k-points, another state, with a net moment of 2.0 μB per formula unit, has a gap that is 0.19 eV narrower. In the rougher runs, an opposed order at +0.2 meV per Pu has a gap in r²SCAN that is 0.25 eV wider than parallel spins'. The list leaves out the state without moments, which lies at +297."]}}